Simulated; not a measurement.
{"formula": "Sr3Mn2WO9", "space_group": "C2/c", "property": "magnetic ground state among collinear orders", "method": {"name": "r²SCAN+U (U = 1.7 eV on Mn and 3 eV on W)", "program": "dft", "known_error": "On oxides and halides with a U in our tests, it told rightly whether a magnet has a net moment or is an antiferromagnet in 158 of 184, missed measured ordered moments by 0.3 μB on average, and gave an order to 10 of 11 that really have none."}, "notes": ["The moments are spins alone, and a site's is that within a sphere whose radius is about 0.4 of its atom's shortest bond.", "A label such as O5 counts that element's sites, in the structure's order.", "The values with spin–orbit coupling rest on a further run, with no atom moved and the spins started along c. All the others leave it out.", "The polarisation is averaged over about 0.1 eV."], "caution": "Some of these results are doubtful; see the notes after them.", "values": {"magnetic_order": "ferromagnetic", "kind_of_order_is_decided_in_this_method": true, "net_moment_μB_per_formula_unit": 8.0, "magnetisation_T": 0.51, "site_moments_μB": {"Mn": 3.45, "W": 0.04, "O5": -0.05, "O1": -0.05}, "spin_polarisation_at_fermi_level_percent": 100, "whole_band_gap_of_the_insulating_spin_eV": 2.99, "with_spin_orbit": {"sizes_of_spin_moments_μB": {"Mn": 3.44}, "net_spin_moment_μB_per_formula_unit": 7.99}, "without_it_on_the_same_k_points": {"sizes_of_spin_moments_μB": {"Mn": 3.45}, "net_spin_moment_μB_per_formula_unit": 8.0}, "list_of_orders_from_another_structure_or_filling": [{"order": "parallel spins", "energy_meV_per_magnetic_atom": 0}, {"order": "spins opposed in none of the Mn–Mn pairs at 3.88 Å and all at 5.68 Å", "energy_meV_per_magnetic_atom": 7.9}, {"order": "spins opposed in 1/6 of the Mn–Mn pairs at 3.88 Å and 1/3 at 5.68 Å", "energy_meV_per_magnetic_atom": 69}, {"order": "spins opposed in 1/3 of the Mn–Mn pairs at 3.88 Å and 2/3 at 5.68 Å", "energy_meV_per_magnetic_atom": 98}, {"order": "spins opposed in all of the Mn–Mn pairs at 3.88 Å and none at 5.68 Å", "energy_meV_per_magnetic_atom": 549}]}, "structure": {"cell": {"a": 9.634, "b": 5.55, "c": 13.734, "beta": 90.43}, "sites": [["Sr", "4e", 0, 0.0045, 0.25], ["Sr", "8f", 0.1665, 0.4987, 0.9072], ["Mn", "8f", 0.1665, 0.4972, 0.6706], ["W", "4a", 0, 0, 0], ["O", "4e", 0, 0.4886, 0.25], ["O", "8f", 0.0784, 0.2729, 0.0662], ["O", "8f", 0.0837, 0.2113, 0.5934], ["O", "8f", 0.1619, 0.0223, 0.4204], ["O", "8f", 0.2457, 0.2354, 0.2402]], "relaxed_in": "r²SCAN+U (U = 1.7 eV on Mn and 3 eV on W)", "starting_structure": "a calculated one from the Alexandria database"}, "ground_state": {"method": "r²SCAN+U", "program": "dft", "energy_above_hull_meV_per_atom": 0}, "notes_on_the_results": {"notes": ["By their coarse meshes of k-points, the list's energies can be several meV off.", "The runs in the list of orders had another structure, spin state or filling of the orbitals than the ground state, so their energies don't measure the coupling of its spins.", "The pairs that O bridges at over 140° are Mn–O–Mn at 3.87 Å (170°) and 3.89 Å (175°).", "This is the lowest state found from nine collinear starts. The list's distances and energies, per Mn, are from rougher runs with fewer k-points, on the structure to which parallel spins first relaxed. With the two compared states relaxed and with the full k-points, the best other state lies 6.3 meV per Mn higher. The list leaves out further states.", "Parallel spins end 24 meV per Mn lower from a later start than from their first one, which may come from another structure, other moments or another filling of the orbitals.", "The electrons with a U may settle in several states, and this is the lowest that a search found in this cell.", "r²SCAN+U can leave a compound of trivalent Mn without a gap, and in another magnetic order, where the real one is an insulating antiferromagnet.", "It is a half-metal, with its gap in the minority spin.", "The crystal comes out as a metal with its U, which suits insulators: a U favours moments, and an order of charges or orbitals that would open a gap can be missed.", "The search for its ground state included starts in which octahedra of Mn had been given a Jahn–Teller distortion, and the lowest state came from those. Other distortions weren't searched for, so the crystal may be unstable against one.", "Only some of the orders were run again on the ground state's own structure, so another may lie closer.", "Its competing phases had fewer starts in their searches, so one with Mn may have a lower state too, which would raise the energy above the hull."]}}